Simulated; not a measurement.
{"conductor": "Ti (hcp)", "space_group": "P6_3/mmc (194)", "shape": "a free-standing (10-10) film with both faces ending in Ti that, as cut, lies 0.85 Å above the next layer", "atoms_in_the_bare_cut's_repeat": "Ti10", "nominal_thickness_nm_at_r²SCAN's_lattice": 1.27, "series": ["The (10-10) films of Ti (hcp) with both faces ending in Ti that, as cut, lies 0.85 Å above the next layer", "Conductors' bare films of about 1.15 nm in thickness"], "about": "The ballistic conductance counts the channels that are open along the current, with the atoms at rest. It's the most that this perfect periodic structure could pass, with ideal contacts, and isn't a resistivity: a real line conducts far less once it's longer than a mean free path, and roughness can scatter its surface's states most.", "method": "Plane-wave PAW DFT in VASP, in r²SCAN, PBEsol and RPBE, at 450 eV, with the datasets Ti_pv, about 15 Å of vacuum and no dipole correction. The structure is r²SCAN's, and in PBEsol and RPBE it's scaled evenly to that method's own bulk volume, without being relaxed again. The self-consistent run, which gives the work function, has a Gaussian smearing of 0.06 eV, and k-points that span 60 Å or more. In its fixed potential we took the bands and their slopes at 160 k-points in r²SCAN. Our own script then continued each level linearly across its cell of that mesh, found the chemical potential at 300 K, and averaged the number of open channels over the electrons' energies. The bulk's values are calculated likewise, along the same direction. The nominal thickness is that of a layer that holds the conductor's atoms at the bulk's mean volume for an atom. The excess energy is at 0 K, over as much of the bulk crystal as its atoms make. 1 fΩ m² is 10⁻¹⁵ Ω m², and one quantum is 77.5 µS.", "structure_found_by": "It's a flat cut through the crystal. It keeps r²SCAN's bulk lattice along its plane, in the shortest repeat. PBEsol relaxed all its atoms, both as cut and from a shaken start with no symmetry. The shaken one ended no lower, to within 5 meV, so r²SCAN then relaxed the other. Longer repeats and other packings weren't searched, so it needn't be the lowest form, and a real film might reconstruct or break up. r²SCAN's relaxation has 0.1 eV of smearing, and k-points that span 40 Å or more. With those it also tried a start with parallel moments and one with mixed signs. The cell is 0.193 eV lower with moments, so it was relaxed again with them, and the other methods start from those. Each method's final run also started from larger moments, whose state is taken, with no further relaxation, if it's over 3 meV lower. Another magnetic order may be lower still.", "tests": "Our sums gave free electrons' exact conductance within 1% in one, two and three dimensions, but they can miscount at a node or a small gap, usually upwards, unless the mesh there is very fine. Several metals' bulk conductances are within about 1% of those that a second code, our DFT code, gave by another method, and CoSi's and CuAl2's within 3%. A finer mesh moved most tested bulks' by at most about 1%. In seven films, of Cu, Ru, Mo, NiAl, MoP, CoSi and NbAs, a cutoff of 600 eV, 5 Å more vacuum, denser k-points or a finer mesh for the bands moved r²SCAN's conductance by at most 1.1%, its excess energy by 0.4% and its work function by 0.03 eV (0.7%). ", "lab_check": "The conductance hasn't been checked against measurements. The work functions missed our check, on 24 clean faces of ten elements, in films of 1.5 nm or more, against Derry, Kern and Worth's recommended values (as arXiv:1902.07811 quotes them). On average r²SCAN's were 0.28 eV (5.9%) off, PBEsol's 0.20 eV (4.2%) and RPBE's 0.41 eV (8.7%), mostly too low, where our mark was 5%. Their changes between faces were 38 to 43% off, against a mark of 35%, though about 89% had the right sign.", "doubts": ["Some of these results are doubtful; see the notes after them."], "results": {"r²SCAN": {"ballistic_conductance_along": {"[1-210]": {"in_quanta_of_2e2_over_h_per_nm_of_width": 9.08, "per_area_of_the_cross_section_per_fOhm_m2": 0.554, "the_bulk's_per_fOhm_m2": 0.612, "over_the_bulk's": 0.904, "quanta_with_the_chemical_potential_shifted_by_eV": {"-0.2": 10.2, "-0.1": 9.04, "+0.1": 10.2, "+0.2": 11.6}, "percent_in_the_up_spin": 61, "conductivity_over_the_bulk's_if_all_states_had_one_lifetime": 0.787}, "[0001]": {"in_quanta_of_2e2_over_h_per_nm_of_width": 9.0, "per_area_of_the_cross_section_per_fOhm_m2": 0.548, "the_bulk's_per_fOhm_m2": 0.686, "over_the_bulk's": 0.8, "quanta_with_the_chemical_potential_shifted_by_eV": {"-0.2": 8.57, "-0.1": 8.3, "+0.1": 10.0, "+0.2": 11.8}, "percent_in_the_up_spin": 47, "conductivity_over_the_bulk's_if_all_states_had_one_lifetime": 0.659}}, "density_of_states_at_the_chemical_potential_per_eV_and_atom_of_the_conductor": 0.818, "the_bulk's_density_of_states": 0.801, "work_function_eV": 4.12, "excess_energy_eV_per_atom": 0.362, "excess_energy_per_nominal_surface_J_m2": 2.13, "moments_in_the_atoms'_spheres_muB": {"least": -0.21, "most": 1.06, "sum": 2.36}}, "PBEsol": {"lengths_scaled_by": 0.9885, "ballistic_conductance_along": {"[1-210]": {"in_quanta_of_2e2_over_h_per_nm_of_width": 12.8, "per_area_of_the_cross_section_per_fOhm_m2": 0.792, "the_bulk's_per_fOhm_m2": 0.653, "over_the_bulk's": 1.21, "quanta_with_the_chemical_potential_shifted_by_eV": {"-0.2": 10.0, "-0.1": 12.3, "+0.1": 13.7, "+0.2": 16.3}, "percent_in_the_up_spin": 57, "conductivity_over_the_bulk's_if_all_states_had_one_lifetime": 0.893}, "[0001]": {"in_quanta_of_2e2_over_h_per_nm_of_width": 9.46, "per_area_of_the_cross_section_per_fOhm_m2": 0.583, "the_bulk's_per_fOhm_m2": 0.739, "over_the_bulk's": 0.79, "quanta_with_the_chemical_potential_shifted_by_eV": {"-0.2": 6.63, "-0.1": 7.55, "+0.1": 10.7, "+0.2": 12.2}, "percent_in_the_up_spin": 55, "conductivity_over_the_bulk's_if_all_states_had_one_lifetime": 0.469}}, "density_of_states_at_the_chemical_potential_per_eV_and_atom_of_the_conductor": 1.43, "the_bulk's_density_of_states": 0.924, "work_function_eV": 3.97, "excess_energy_eV_per_atom": 0.369, "excess_energy_per_nominal_surface_J_m2": 2.22, "moments_in_the_atoms'_spheres_muB": {"least": -0.02, "most": 0.27, "sum": 0.92}}, "RPBE": {"lengths_scaled_by": 1.0106, "ballistic_conductance_along": {"[1-210]": {"in_quanta_of_2e2_over_h_per_nm_of_width": 11.1, "per_area_of_the_cross_section_per_fOhm_m2": 0.67, "the_bulk's_per_fOhm_m2": 0.62, "over_the_bulk's": 1.08, "quanta_with_the_chemical_potential_shifted_by_eV": {"-0.2": 11.5, "-0.1": 11.3, "+0.1": 12.1, "+0.2": 14.6}, "percent_in_the_up_spin": 57, "conductivity_over_the_bulk's_if_all_states_had_one_lifetime": 0.862}, "[0001]": {"in_quanta_of_2e2_over_h_per_nm_of_width": 8.27, "per_area_of_the_cross_section_per_fOhm_m2": 0.499, "the_bulk's_per_fOhm_m2": 0.69, "over_the_bulk's": 0.723, "quanta_with_the_chemical_potential_shifted_by_eV": {"-0.2": 7.34, "-0.1": 7.65, "+0.1": 9.95, "+0.2": 12.0}, "percent_in_the_up_spin": 59, "conductivity_over_the_bulk's_if_all_states_had_one_lifetime": 0.451}}, "density_of_states_at_the_chemical_potential_per_eV_and_atom_of_the_conductor": 1.23, "the_bulk's_density_of_states": 0.956, "work_function_eV": 3.75, "excess_energy_eV_per_atom": 0.325, "excess_energy_per_nominal_surface_J_m2": 1.87, "moments_in_the_atoms'_spheres_muB": {"least": -0.06, "most": 0.42, "sum": 1.38}}}, "agreement_on_the_conductance_per_area": {"[1-210]": {"range_across_methods_as_percent_of_their_mean": 35, "it_is": "above the bulk's in some methods, and below it in others"}, "[0001]": {"range_across_methods_as_percent_of_their_mean": 16, "it_is": "below the bulk's in every method"}}, "inside_the_film": {"about": "In r²SCAN. The shares of the conductance along [1-210] weigh each state by its projections on the atoms' spheres, which favour d orbitals.", "layers": 10, "spacings_of_the_top_layers_in_the_bulk_and_here_A": [[0.847, 0.804], [1.695, 1.619], [0.847, 0.868]], "percent_of_the_conductance_by_layer_from_the_top": [["Ti", 14.0], ["Ti", 10.9], ["Ti", 8.1], ["Ti", 8.6], ["Ti", 8.4], ["Ti", 8.4], ["Ti", 8.6], ["Ti", 8.1], ["Ti", 10.9], ["Ti", 14.0]]}, "structure_in_r²SCAN": {"repeat_A": [[2.9357, 0.0, 0.0], [0.0, 4.6383, 0.0]], "currents'_directions": {"[1-210]": [1.0, 0.0, 0.0], "[0001]": [0.0, 1.0, 0.0]}, "atoms_A": [["Ti", 1.468, 5.798, 7.594], ["Ti", 0.0, 3.479, 8.398], ["Ti", 0.0, 5.798, 10.017], ["Ti", 1.468, 3.479, 10.884], ["Ti", 1.468, 5.798, 12.571], ["Ti", 0.0, 3.479, 13.429], ["Ti", 0.0, 5.798, 15.116], ["Ti", 1.468, 3.479, 15.983], ["Ti", 1.468, 5.798, 17.602], ["Ti", 0.0, 3.479, 18.406]], "their_moments_muB": [1.05, 0.17, 0.06, -0.2, 0.07, 0.07, -0.2, 0.06, 0.17, 1.05]}, "notes_on_the_results": {"doubts": ["It has moments in r²SCAN, unlike the bulk in these runs. r²SCAN tends to overestimate a metal's moments, so they may be too large or spurious.", "The methods differ by over half on the largest moment, which is part of their spread."]}, "run_times": ["r²SCAN relaxation of a bulk crystal, in VASP, 2 runs (2 atoms): 20 to 37 s each on 16 vCPUs (Intel Xeon).", "r²SCAN bands of a bulk crystal, in VASP (2 atoms): 178 s on 16 vCPUs (AMD EPYC).", "PBEsol relaxation of a bulk crystal, in VASP, 2 runs (2 atoms): 11 to 24 s each on 16 vCPUs (AMD EPYC, Intel Xeon).", "PBEsol bands of a bulk crystal, in VASP (2 atoms): 70 s on 16 vCPUs (AMD EPYC).", "RPBE relaxation of a bulk crystal, in VASP, 2 runs (2 atoms): 8 to 22 s each on 16 vCPUs (AMD EPYC, Intel Xeon).", "RPBE bands of a bulk crystal, in VASP (2 atoms): 111 s on 16 vCPUs (Intel Xeon).", "PBEsol relaxation of a film, in VASP, 2 runs (10 atoms): 326 to 437 s each on 16 vCPUs (AMD EPYC, Intel Xeon).", "r²SCAN relaxation of a film, in VASP, 2 runs (10 atoms): 885 to 3,710 s each on 16 vCPUs (AMD EPYC, Intel Xeon).", "r²SCAN single point of a film, in VASP, 3 runs (10 atoms): 906 to 1,818 s each on 16 vCPUs (AMD EPYC, Intel Xeon).", "r²SCAN bands of a film, in VASP (10 atoms): 6,628 s on 16 vCPUs (AMD EPYC).", "r²SCAN single point of a bulk crystal, in VASP (2 atoms): 107 s on 16 vCPUs (Intel Xeon).", "PBEsol bands of a film, in VASP (10 atoms): 1,287 s on 16 vCPUs (Intel Xeon).", "PBEsol single point of a film, in VASP (10 atoms): 513 s on 16 vCPUs (Intel Xeon).", "PBEsol single point of a bulk crystal, in VASP (2 atoms): 82 s on 16 vCPUs (AMD EPYC).", "RPBE bands of a film, in VASP (10 atoms): 1,453 s on 16 vCPUs (AMD EPYC).", "RPBE single point of a film, in VASP (10 atoms): 998 s on 16 vCPUs (Intel Xeon).", "RPBE single point of a bulk crystal, in VASP (2 atoms): 50 s on 16 vCPUs (AMD EPYC)."]}